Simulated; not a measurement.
{"formula": "CaIrGaSn", "space_group": "C2/m", "property": "Mössbauer parameters", "of": {"nucleus": "119Sn"}, "method": {"name": "r²SCAN", "program": "dft", "known_error": "In our tests its isomer shifts missed 27 measured ones by 0.12 mm/s on average, and its splittings were typically a quarter off, and too large for tin(II)."}, "notes": ["The parameters are for atoms at rest. Velocities are for the γ ray of 23.87 keV. The splitting has the sign of eQVzz, for the excited level's tabulated quadrupole moment Q of −132 mb (Stone, IAEA, INDC(NDS)-0833, 2021).", "The isomer shift is against CaSnO₃ or SnO₂, from the density at the nucleus by a straight line that is fitted to the measured shifts of 27 sites. How well it ranks similar crystals hasn't been tested.", "Spin–orbit coupling is left out, which can move the gradients at and beside Ir and Sn. In our tests it moved some heavy elements' by next to nothing, and Bi's in Bi₂Se₃ by over half."], "values": {"sites": {"Sn": {"isomer_shift_mm_per_s": 1.77, "quadrupole_splitting_mm_per_s": -1.26, "Vzz_1e21_V_per_m2": 15.1, "asymmetry": 0.01, "Vzz_axis": "along a"}}}, "structure": {"cell": {"a": 10.725, "b": 4.231, "c": 7.352, "beta": 90.58}, "sites": [["Ca", "4i", 0.0658, 0, 0.273], ["Ir", "4i", 0.2126, 0, 0.7395], ["Ga", "4i", 0.3377, 0, 0.4467], ["Sn", "4i", 0.3556, 0, 0.0498]], "relaxed_in": "r²SCAN", "starting_structure": "a calculated one from the Open Quantum Materials Database"}, "ground_state": {"method": "r²SCAN", "program": "dft", "energy_above_hull_meV_per_atom": 17, "magnetic_order": "none"}, "notes_on_the_results": {"notes": ["By Löwdin's projections, Sn's valence shell holds 1.37 s and 2.75 p electrons, of which the p orbital along the axis of Vzz holds 0.83 electrons, and the two across it 0.96 each on average. These counts move charge from anions to cations, so they compare only between sites with like neighbours, and to about 0.03 electron. In our tests an imbalance of under 0.2 electron followed the gradient poorly. In a few test crystals an s electron was worth about +3.6 mm/s of shift, and a p electron −0.4."]}, "run_times": {"this_property": ["r²SCAN single point with electric field gradients, 2 runs (8 atoms): 32 s (1,296 k-points) and 34 s (2,520 k-points) on 16 vCPUs (Intel Xeon).", "r²SCAN single point (8 atoms, 540 k-points): 13 s on 16 vCPUs (Intel Xeon).", "Together these used 21 vCPU-minutes."]}}